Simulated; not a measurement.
{"formula": "C10H20Cl2CuN4O10", "space_group": "P-1", "property": "refractive index and optical absorption", "method": {"name": "r²SCAN+rVV10 by independent particles, moved to HSE06's gap, without excitons, local fields, phonons or spin–orbit coupling", "program": "dft", "known_error": "We have no test on magnets, and in our tests on 54 other crystals with direct gaps over 1.2 eV, it missed the refractive index measured below the gap by 3% on average."}, "notes": ["In a magnet one shift for all transitions is crude, and those within an ion's own shell, which colour many such crystals, are missing. Local fields, which are strong in a molecule or a molecular ion, would lower the index most along its bonds, and can halve the birefringence, though they hardly changed a carbonate's.", "The onsets share the error of HSE06's gap. In our tests on nine magnetic oxides of copper, HSE06's gap was always wider than the measured one, by 1.4 eV on average.", "Coordinates of k are in the reciprocal axes of the conventional cell.", "The remaining notes are on the crystal's structure and ground state.", "r²SCAN binds monovalent Cu in oxides too weakly against divalent Cu and the metal, by about 0.1 eV for each Cu atom in our test against measurement. So it makes Cu₂O unstable against CuO and Cu, though the real one is stable.", "Without a U, the gap in r²SCAN+rVV10 of a compound with moments on an open d shell can be several times too narrow.", "r²SCAN+rVV10 can choose the wrong magnetic order, or give one to a crystal that really has none."], "caution": "Some of these results are doubtful; see the notes after them.", "structure": {"cell": {"a": 6.734, "b": 8.092, "c": 8.85, "alpha": 102.72, "beta": 110.32, "gamma": 97.95}, "sites": [["N", "2i", 0.0452, 0.2134, 0.934], ["N", "2i", 0.0984, 0.6702, 0.2915], ["H", "2i", 0.1125, 0.294, 0.4356], ["H", "2i", 0.1721, 0.8027, 0.8453], ["H", "2i", 0.1966, 0.1244, 0.4126], ["H", "2i", 0.228, 0.5878, 0.5026], ["H", "2i", 0.2776, 1.0011, 0.8632], ["H", "2i", 0.2653, 0.8175, 0.5426], ["H", "2i", 0.3053, 0.1678, 0.686], ["H", "2i", 0.3546, 0.6115, 1.0135], ["H", "2i", 0.4258, 0.7086, 0.4508], ["H", "2i", 0.5074, 0.0932, 0.7585], ["Cu", "1a", 0, 0, 0], ["C", "2i", 0.0633, 0.4837, 0.7875], ["C", "2i", 0.108, 0.804, 0.2198], ["C", "2i", 0.206, 0.3578, 0.0101], ["C", "2i", 0.2239, 0.4955, 0.9468], ["C", "2i", 0.2664, 0.6977, 0.4581], ["O", "2i", 0.0604, 0.6023, 0.7176], ["O", "2i", 0.1748, 0.214, 0.4949], ["O", "2i", 0.218, 0.9244, 0.9194], ["O", "2i", 0.2561, 0.9397, 0.2945], ["O", "2i", 0.3887, 0.1323, 0.7836], ["Cl", "2i", 0.3956, 0.3607, 0.2013]], "relaxed_in": "r²SCAN+rVV10", "starting_structure": "a measured one from the Crystallography Open Database"}, "values": {"refractive_index_at_long_wavelengths": 1.67, "electronic_permittivity": 2.8, "refractive_index_at_589_nm": 1.7, "refractive_index_at_589_nm_by_polarisation": {"at 33° from a": 1.51, "at 57° from a": 1.74, "at 29° from b": 1.83}, "birefringence_at_long_wavelengths": 0.288, "birefringence_at_589_nm": 0.315, "abbe_number": 36, "onset_of_direct_absorption_at_1_per_μm_eV": 3.95, "onset_above_band_gap_eV": 0.26, "onset_of_direct_absorption_at_10_per_μm_eV": 5.51, "direct_absorption_at_589_nm_per_μm": 0, "efficiency_of_an_ideal_solar_cell_0.5_μm_thick_by_direct_absorption_percent": 0.2}, "ground_state": {"method": "r²SCAN+rVV10", "program": "dft", "energy_above_hull_meV_per_atom": 168, "magnetic_order": "ferromagnetic", "kind_of_order_is_decided_in_this_method": false}, "notes_on_the_results": {"notes": ["Every transition is moved up by 1.67 eV, which makes the least direct gap 3.68 eV, as in HSE06. That is also its band gap.", "The transition across r²SCAN+rVV10's least direct gap, at the zone-boundary point k = (0, 0.5, 0), is forbidden or nearly so: its Kane energy 2|p|²/m is under 0.01 eV. The first transition at that point whose mean Kane energy is 1 eV or more lies 2.01 eV higher.", "Some polarisation reaches 1 per μm at 3.80 eV, but from 4.02 to 4.70 eV none does, and only at 5.68 eV do they all. The first polarisation lies at 37° from c and the last at 54° from c, 89° apart. In between, the strongest absorption falls back to 0.00 per μm, at 4.46 eV.", "Up to 11 eV, the mean ε₂, smoothed by 0.1 eV, has peaks of 3.7 at 5.8 eV, 3.1 at 6.7 eV, 2.7 at 7.7 eV and 1.1 at 9.1 eV.", "A weaker band lies below the main absorption, and the onset at 1 per μm may be either's.", "The remaining notes are on the crystal's structure and ground state.", "Its volume ends 8% smaller than in the measured structure from which it began. The calculation leaves out thermal and zero-point expansion.", "The magnetic order is undecided, since the lowest states are too close to rank with confidence.", "The gap depends on the order: in r²SCAN+rVV10 and on the same k-points, another state, with opposed spins and no net moment, has a gap that is 0.08 eV wider."]}, "run_times": {"this_property": ["HSE06 single point with band energies (47 atoms, 18 k-points, bands at 6 k-points, spin-polarised): 45 s on 16 vCPUs (AMD EPYC).", "r²SCAN+rVV10 single point with independent-particle optics (47 atoms, 96 k-points, 195 bands, k·p interpolation between the k-points, spin-polarised): 1.8 min on 16 vCPUs (AMD EPYC).", "r²SCAN+rVV10 single point with independent-particle optics (47 atoms, 96 k-points, 1 k-point for the optics, 60 empty bands, spin-polarised): 72 s on 16 vCPUs (AMD EPYC).", "Together these used 60 vCPU-minutes."]}}